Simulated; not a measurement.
{"series": "Ru(dmpd)2* + O* → Ru(CH3C(CH)CHC(CH2)CH3)(dmpd)* + OH* (dmpd is 2,4-dimethylpentadienyl, C7H11), on the clean faces of conductors", "what_changes": "the face", "about": "These values are gathered from the members' own records, and the series may have further members that aren't given here. A pair of members is compared in the methods that have both. The methods disagree on it if two put it in opposite orders, each by more than any stated margin, and it's otherwise too close to tell if one is within that margin. Signs are counted likewise. A percentage is null where the mean size is within the margin. Agreement between methods doesn't show that they're right.", "quantities": [{"quantity": "the reaction's energy, in eV", "methods_and_checks": ["Plane-wave PAW DFT. rev-vdW-DF2 made the structures and vibrations, from starts that learned potentials proposed, and r²SCAN+rVV10, optB88-vdW and RPBE are single points on those structures. optB88-vdW is close kin to rev-vdW-DF2, so their agreement shows little, and RPBE has no dispersion, so it binds large fragments too weakly. A star marks what is adsorbed. Each fragment is alone in its cell on a clean face, where a film that grows is crowded and rough. Energies are electronic, with no zero-point energy unless they say so. Against 9 binding energies of H, O and small molecules on Ru, Rh and Ir, derived from measurements, the mean absolute error was 0.33 eV (29% of the mean size) in rev-vdW-DF2, 0.49 (43%) in r²SCAN+rVV10, 0.33 (29%) in optB88-vdW and 0.29 (25%) in RPBE. In rev-vdW-DF2, all of them were too strong. RPBE's error is mostly that of NH₃ and two alkanes, which it binds too weakly or not at all. In rev-vdW-DF2, 7 differences between them of over 0.2 eV (0.61 on average) were 25% off, and 100% had the right sign. So rev-vdW-DF2 missed our pass mark (0.2 eV and 25%, with differences under 50% off and 85% right in sign). Trends between faces are barely tested. No measured case had a halogen, a precursor or a large ligand, or was on Mo or a compound. In all 26 whole reactions that were checked against tabulated enthalpies (of metal halides, carbonyls and RuO₄), all four methods put the way from the gaseous precursor to the film too far uphill, by a mean 1.6 to 1.9 eV a molecule (47% to 57% of the mean size). Their spread doesn't show this error, and how it's shared among the steps is unknown."], "members": [{"member": "Ru(0001)", "note": "Ru(dmpd)2* is taken as it lands from the gas, with no full bond from its Ru to the slab. A form with one may be much lower, and may be the one in which it lands on another face.", "rev-vdW-DF2": -2.3, "r²SCAN+rVV10": -2.42, "optB88-vdW": -2.05, "RPBE": -1.14}, {"member": "Ru(10-15)", "rev-vdW-DF2": -1.04, "r²SCAN+rVV10": -1.14, "optB88-vdW": -1.1, "RPBE": -1.17}], "agreement": {"margin": 0.05, "all methods but RPBE": {"on_each_member's_sign": {"agree": 2, "disagree": 0}, "on_each_pair's_order": {"agree": 1, "disagree": 0}}, "all methods": {"on_each_member's_sign": {"agree": 2, "disagree": 0}, "on_each_pair's_order": {"agree": 0, "disagree": 0, "too_close_to_tell": 1}}, "r²SCAN+rVV10 against rev-vdW-DF2": {"on_each_member's_sign": {"agree": 2, "disagree": 0}, "on_each_pair's_order": {"agree": 1, "disagree": 0}, "mean_difference": -0.11, "mean_absolute_difference_as_percent_of_the_mean_size": 6.6, "mean_absolute_difference_in_changes_between_members_as_percent_of_their_mean_size": 1.6}, "optB88-vdW against rev-vdW-DF2": {"on_each_member's_sign": {"agree": 2, "disagree": 0}, "on_each_pair's_order": {"agree": 1, "disagree": 0}, "mean_difference": 0.095, "mean_absolute_difference_as_percent_of_the_mean_size": 9.3, "mean_absolute_difference_in_changes_between_members_as_percent_of_their_mean_size": 24.6}, "RPBE against rev-vdW-DF2": {"on_each_member's_sign": {"agree": 2, "disagree": 0}, "on_each_pair's_order": {"agree": 0, "disagree": 0, "too_close_to_tell": 1}, "mean_difference": 0.515, "mean_absolute_difference_as_percent_of_the_mean_size": 38.6, "mean_absolute_difference_in_changes_between_members_as_percent_of_their_mean_size": 102.4}}}, {"quantity": "the barrier, as the rise from the reactants to the highest of them, the top and the products, in eV", "methods_and_checks": ["Plane-wave PAW DFT. rev-vdW-DF2 made the structures and vibrations, from starts that learned potentials proposed, and r²SCAN+rVV10, optB88-vdW and RPBE are single points on those structures. optB88-vdW is close kin to rev-vdW-DF2, so their agreement shows little, and RPBE has no dispersion, so it binds large fragments too weakly. A star marks what is adsorbed. Each fragment is alone in its cell on a clean face, where a film that grows is crowded and rough. Energies are electronic, with no zero-point energy unless they say so. Against 15 barriers of small molecules on Ru, Rh, Ir and NiAl, derived from measurements (three are those of functionals that match molecular beams, one of them RPBE), the mean absolute error was 0.41 eV (46% of the mean size) in rev-vdW-DF2, 0.50 (55%) in r²SCAN+rVV10, 0.35 (39%) in optB88-vdW and 0.16 (18%) in RPBE. On average rev-vdW-DF2 put the 7 from the gas 0.56 eV (77%) too low, the 5 splittings on the surface 0.29 eV (31%) too low and the 3 recombinations 0.28 eV (22%) too high. In rev-vdW-DF2, 29 differences between them of over 0.2 eV (0.87 on average) were 58% off, and 86% had the right sign. So rev-vdW-DF2 missed our pass mark (0.2 eV and 25%, with differences under 50% off and 85% right in sign). RPBE met it. Trends between faces are barely tested. No measured case had a halogen, a precursor or a large ligand, or was on Mo or a silicide. In all 26 whole reactions that were checked against tabulated enthalpies (of metal halides, carbonyls and RuO₄), all four methods put the way from the gaseous precursor to the film too far uphill, by a mean 1.6 to 1.9 eV a molecule (47% to 57% of the mean size). Their spread doesn't show this error, and how it's shared among the steps is unknown."], "members": [{"member": "Ru(0001)", "note": "Ru(dmpd)2* is taken as it lands from the gas, with no full bond from its Ru to the slab. A form with one may be much lower, and may be the one in which it lands on another face. ", "r²SCAN+rVV10": 1.64, "optB88-vdW": 1.54, "RPBE": 1.56}, {"member": "Ru(10-15)", "rev-vdW-DF2": 1.66, "r²SCAN+rVV10": 1.71, "optB88-vdW": 1.67, "RPBE": 1.6}]}]}